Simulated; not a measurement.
{"formula": "MnNi14Sb", "space_group": "P4/mmm", "property": "Mössbauer parameters", "of": {"nucleus": "121Sb"}, "method": {"name": "r²SCAN", "program": "dft", "known_error": "In our tests its isomer shifts missed 16 measured ones by 0.5 mm/s on average, and its quadrupole couplings missed 83 measured ones of various elements, three of them Sb's, by 10% in the median."}, "notes": ["The parameters are for atoms at rest. Velocities are for the γ ray of 37.13 keV. The coupling is eQVzz, for the ground level's tabulated quadrupole moment Q of −543 mb (Stone, IAEA, INDC(NDS)-0833, 2021).", "The hyperfine field rests on the calculated magnetic order, leaves out its orbital and dipolar parts, and isn't given as a value. At Sb in Pd₂MnSb it was 15% too large (Phys. Rev. C 13, OSTI 7362589).", "The isomer shift is against InSb, from the density at the nucleus by a straight line that is fitted to the measured shifts of 16 sites. In our tests that line put InSb itself at +0.47 mm/s, and not at zero. How well it ranks similar crystals hasn't been tested.", "Spin–orbit coupling is left out, which can move the gradients at and beside Sb. In our tests it moved some heavy elements' by next to nothing, and Bi's in Bi₂Se₃ by over half.", "The gradients are those of the magnetic state, whose order, uneven filling of the orbitals or slight distortion can give a site a gradient or an asymmetry that the structure's symmetry forbids.", "The remaining notes are on the crystal's structure and ground state.", "r²SCAN can give a metal moments that are too large, or that the real one lacks, and can choose the wrong order."], "values": {"sites": {"Sb": {"isomer_shift_mm_per_s": 3.41, "quadrupole_coupling_mm_per_s": -1.0, "Vzz_1e21_V_per_m2": 2.28, "asymmetry": 0, "Vzz_axis": "along c", "contact_hyperfine_field_T": null}}}, "structure": {"cell": {"a": 5.031, "c": 7.102}, "sites": [["Mn", "1a", 0, 0, 0], ["Ni", "1b", 0, 0, 0.5], ["Ni", "1d", 0.5, 0.5, 0.5], ["Ni", "2e", 0, 0.5, 0.5], ["Ni", "2f", 0, 0.5, 0], ["Ni", "8r", 0.2465, 0.2465, 0.2619], ["Sb", "1c", 0.5, 0.5, 0]], "relaxed_in": "r²SCAN", "starting_structure": "a calculated one from the Alexandria database"}, "ground_state": {"method": "r²SCAN", "program": "dft", "energy_above_hull_meV_per_atom": 42, "magnetic_order": "ferromagnetic"}, "notes_on_the_results": {"notes": ["At Sb the calculation gives a contact hyperfine field of +46.0 T, counted as positive along the crystal's net spin moment.", "By Löwdin's projections, Sb's valence shell holds 1.57 s and 3.73 p electrons, of which the p orbital along the axis of Vzz holds 1.24 electrons, and the two across it 1.24 each on average. These counts move charge from anions to cations, so they compare only between sites with like neighbours, and to about 0.03 electron. In our tests an imbalance of under 0.2 electron followed the gradient poorly. In a few test crystals an s electron was worth about −19 mm/s of shift, and a p electron +1."]}, "run_times": {"this_property": ["r²SCAN single point with electric field gradients, 2 runs (16 atoms, spin-polarised): 76 s (490 k-points) and 2.0 min (972 k-points) on 16 vCPUs (Intel Xeon).", "r²SCAN single point (16 atoms, 1,210 k-points, spin-polarised): 2.4 min on 16 vCPUs (Intel Xeon).", "Together these used 91 vCPU-minutes."]}}